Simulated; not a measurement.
{"formula": "GaMo3Te3", "space_group": "P6_3/m", "property": "band gap", "method": {"name": "HSE06, without phonons or spin–orbit coupling, but for the values that name the coupling", "program": "dft", "known_error": "In our tests HSE06 closed several narrow gaps, of up to 0.3 eV, and an optical one of 0.75 eV. A zero can also be false where the real crystal has a lower symmetry."}, "notes": ["The calculation keeps the crystal's symmetry, so it could miss a gap that needs orbitals or charges to order, or atoms to pair."], "caution": "The crystal's structure or ground state is in some doubt; see the notes after the results.", "structure": {"cell": {"a": 9.212, "c": 4.584}, "sites": [["Ga", "2c", "1/3", "2/3", 0.25], ["Mo", "6h", 0.0386, 0.181, 0.25], ["Te", "6h", 0.3873, 0.3049, 0.25]], "relaxed_in": "r²SCAN+rVV10", "starting_structure": "a guess, made by putting other elements into another crystal's structure, and relaxing or resizing it with learned potentials"}, "values": {"band_gap_eV": 0.0, "band_gap_with_spin_orbit_eV": 0.0}, "ground_state": {"method": "r²SCAN+rVV10", "program": "dft", "energy_above_hull_meV_per_atom": 83, "band_gap_eV": 0.0, "band_gap_with_spin_orbit_eV": 0.0, "magnetic_order": "none"}, "notes_on_the_results": {"notes": ["The valence and conduction bands overlap, by at least 0.20 eV.", "When HSE06 is made self-consistent with spin–orbit coupling, any gap is still under 0.05 eV.", "The remaining notes are on the crystal's structure and ground state.", "The ground state's bands, in r²SCAN+rVV10, touch or overlap only slightly, and that functional can close a real gap."]}, "run_times": {"this_property": ["HSE06 single point with band energies (14 atoms, 54 k-points, bands at 5 k-points): 69 s on 16 vCPUs (Intel Xeon).", "HSE06 single point (14 atoms, 54 k-points): 46 s on 16 vCPUs (Intel Xeon).", "HSE06+SOC single point with band energies (14 atoms, 54 k-points, bands at 1 k-point): 9.3 min on 16 vCPUs (Intel Xeon).", "Together these used 3.0 vCPU-hours."]}}